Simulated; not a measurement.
{"subject": "Diffusion of one O adatom on bare rutile TiO₂(110)", "series": ["Adatoms on bare rutile TiO₂(110), in which the adatom changes", "O adatoms on bare faces of compounds and semiconductors, in which the substrate changes"], "substrate": "The cell has Ti₃₆H₁₂O₇₈ and one adatom, in 10.97 × 10.97 Å at 72°, and is 25.6 Å high. The slab was cut from the bulk crystal, with 3 trilayers, of which the lowest is held. Its back has split water, which stands in for the crystal below. Its lattice constants are r²SCAN+rVV10's. Binding on this face swings with the number of layers. On the bare slab, split water is bound about 0.1 eV (8%) more strongly than the mean for six and seven layers, and NH₃ within 2% of it. The slab's highest filled level lies in its lower half, about 0.3 eV inside the upper half's gap. The clean slab was relaxed in each semilocal method, also from one random shake, which found nothing lower by over 0.02 eV.", "method": {"r²SCAN+rVV10": "Plane-wave PAW in the DFT code, with a cutoff of 570 eV (the middle of a smooth one), 2 × 2 k-points centred on Γ, Gaussian smearing of 0.01 eV extrapolated to zero, and a dipole correction. Spin is collinear, with a free moment. Each site and saddle is converged to 0.03 eV/Å on DFT's own forces, and each saddle's DFT curvature along its path is negative or nearly zero, unless a doubt says otherwise. Forces had an SCF tolerance of 1e-6 eV an atom, which is looser than the default. Each energy had the default, and the program's search for lower electronic states.", "rev-vdW-DF2": "Converged in the same way in the same cell, with a cutoff of 510 eV. Its points began at r²SCAN+rVV10's, and it had no search of its own for other sites or paths.", "PBEsol": "Converged in the same way in the same cell, with a cutoff of 510 eV. Its points began at r²SCAN+rVV10's, and it had no search of its own for other sites or paths.", "HSE06+D3(BJ)": "Single points on r²SCAN+rVV10's structures, at 510 eV, with the search for lower electronic states. D3 has its published weights, under which its coefficients can jump along a path, so the barriers are HSE06's without it. Only each route's highest saddle was repeated.", "search": "The learned potential PET-MAD-S v1.6.0, corrected to this case's 420 r²SCAN+rVV10 points, proposed the structures. From 16 unlike places it found 19 sites and traced 57 paths between sites. Exchange with the surface's atoms isn't covered. Every energy here is DFT's, but which sites a saddle joins, and the stability of each point in other directions, rest on that corrected potential. Routes that stop at a minimum beneath the surface weren't sought.", "left_out": "The energies have no zero-point or thermal part, and no spin–orbit coupling. The cell is neutral, and the surface has no defects but those named."}, "known_errors": ["Against 87 measured barriers on flat faces, mostly of metals, r²SCAN+rVV10's median error is 26% (0.08 eV), more often too high than too low, which misses our mark of 20%. Between cases that share an adatom or a substrate and differ by over 0.1 eV, it has the right order in 169 of 186 pairs, with a mean error of 47% of the mean difference. The measurements have errors too, and those of different laboratories sometimes differ severalfold. Only 9 of them aren't on metals (Ge(001), Si(001), TiO2(110), graphene), and there the median error is 31% (0.09 eV), or 26% in PBEsol.", "Against 26 measured adsorption energies of metal atoms, nearly all on metals, r²SCAN+rVV10's median error is 26% (0.53 eV; always guessing the measured median gives 15%), and it binds too strongly in 21. That misses our mark of 10%.", "A harder search from other starts, begun on another potential, was made for 19 random cases of this sort (4 slower ones, on the less symmetric faces above all, had not ended, and may do worse). It changed 1 of 18 barriers by over 0.03 eV (+0.12 eV), and 3 more had a value in only one of the searches. Rearranged structures are only met by chance, and it met one over 0.1 eV below the usual search's lowest in 4 of those cases. In one its lowest site was 0.1 eV (3%) lower.", "Thicker or wider slabs of this sort weren't tried with an adatom."], "meanings": "An adsorption energy is from the clean slab and the free atom, and is negative where the atom binds. A barrier for hopping is the highest saddle on the lowest route that was found from the adatom's lowest site to a copy of it, less that site's energy. A structure counts as rearranged, and not as a site, if an atom of the slab has left its place, or if the adatom lies over 2 Å below where it would touch the slab from above (by covalent radii).", "energies_eV": {"adsorption energy": {"r²SCAN+rVV10": -1.993, "rev-vdW-DF2": -2.283, "PBEsol": -2.651, "HSE06+D3(BJ)": -1.735}}, "not_found": ["r²SCAN+rVV10 has no barrier for hopping in the easiest direction, as its search ended with no route whose site and highest saddle it had both matched to converged ones."], "agreement_between_methods": ["The adsorption energy spans 0.916 eV among these 4 methods, or 42% of their mean size.", "They agree on the sign of each energy that more than one of them gives."], "sites_and_saddles_in_r²SCAN+rVV10": {"lowest site": {"nearest_neighbours_A": "1 O at 1.46, 2 Ti at 2.10", "height_over_the_clean_slab's_outermost_atom_A": -0.12, "most_displaced_atom_of_the_slab": "O, by 0.34 Å", "adatom's_Bader_charge_e": -0.55, "adatom's_Hirshfeld_moment_muB": 0.0, "highest_filled_and_lowest_empty_level_at_the_sampled_k_points_from_the_vacuum_eV": {"r²SCAN+rVV10": [-7.53, -5.28], "HSE06+D3(BJ)": [-8.28, -4.87]}, "atoms_around_the_adatom_A": "O 0.00 0.00 0.00; O -0.37 0.50 -1.32; Ti -0.73 -1.53 -1.24; Ti 1.68 0.24 -1.24; O 1.20 -1.64 -1.28; Ti -1.59 2.18 -0.97; O -2.66 1.17 0.09; O -0.31 2.89 0.09; O -2.65 -1.34 -0.99; O 2.08 2.12 -0.99; O -0.78 -1.46 -3.10; O 1.63 0.31 -3.10; O -1.23 -3.33 -1.02; O 3.54 0.17 -1.02; O -0.33 2.96 -2.44; O -2.72 1.21 -2.44; Ti -3.86 0.29 -0.96; Ti 0.89 3.77 -0.96; Ti 2.35 -3.21 -0.99; O 1.13 -4.04 0.09; O 3.51 -2.30 0.09"}}, "clean_surface": {"band_edges_on_a_Γ_centred_2x2_mesh_from_the_vacuum_eV": {"r²SCAN+rVV10": [-7.53, -5.3], "HSE06+D3(BJ)": [-8.27, -4.88]}, "the_same_at_the_k_points_of_the_adatom's_runs,_which_can_miss_the_edges": {"r²SCAN+rVV10": [-7.53, -5.3], "HSE06+D3(BJ)": [-8.27, -4.88]}}, "free_atom": {"moment_muB": {"r²SCAN+rVV10": 2.0, "rev-vdW-DF2": 2.0, "PBEsol": 2.0, "HSE06+D3(BJ)": 2.0}}, "run_times": ["r²SCAN+rVV10 relaxation of a clean slab (126 atoms): 224 s on 16 vCPUs (AMD EPYC).", "search for sites and paths on the learned potential PET-MAD-S v1.6.0 (127 atoms): 3,634 s on 16 vCPUs (AMD EPYC).", "r²SCAN+rVV10 single points that steer the search in the DFT code, 29 runs (127 atoms): 180 to 1,100 s each on 16 vCPUs (AMD EPYC, AMD EPYC 9755, Intel Xeon, Intel Xeon 6975P-C).", "search for sites and paths on the learned potential PET-MAD-S v1.6.0, corrected to the DFT points so far, 9 runs (127 atoms): 7,857 to 22,600 s each on 16 vCPUs (AMD EPYC, Intel Xeon).", "r²SCAN+rVV10 points that settle a minimum, and its search for lower states, in the DFT code, 3 runs (127 atoms): 484 to 1,895 s each on 16 vCPUs (AMD EPYC, Intel Xeon).", "r²SCAN+rVV10 points that settle a saddle, and its search for lower states, in the DFT code, 9 runs (127 atoms): 837 to 8,556 s each on 16 vCPUs (AMD EPYC, Intel Xeon).", "r²SCAN+rVV10 single points that steer the search in the DFT code, 9 runs (127 atoms): 14 to 33 s each on one H100.", "r²SCAN+rVV10 points that settle a minimum, and its search for lower states, in the DFT code, 7 runs (127 atoms): 68 to 192 s each on one H100.", "r²SCAN+rVV10 points that settle a saddle, and its search for lower states, in the DFT code, 26 runs (127 atoms): 51 to 402 s each on one H100.", "r²SCAN+rVV10 single point of a clean slab, with the search for lower states, in the DFT code (126 atoms): 165 s on 16 vCPUs (AMD EPYC).", "r²SCAN+rVV10 states of a free atom in the DFT code (1 atoms): 51 s on 8 vCPUs (AMD EPYC).", "r²SCAN+rVV10 single point of a clean slab, for its band edges, in the DFT code (126 atoms): 7 s on one H200.", "rev-vdW-DF2 relaxation of a clean slab, 2 runs (126 atoms): 96 to 122 s each on 16 vCPUs (AMD EPYC).", "rev-vdW-DF2 single point of a clean slab, with the search for lower states, in the DFT code (126 atoms): 96 s on 16 vCPUs (AMD EPYC).", "rev-vdW-DF2 states of a free atom in the DFT code (1 atoms): 38 s on 8 vCPUs (AMD EPYC).", "rev-vdW-DF2 points that settle a minimum, and its search for lower states, in the DFT code (127 atoms): 36 s on one H100.", "PBEsol relaxation of a clean slab, 2 runs (126 atoms): 41 to 105 s each on 16 vCPUs (AMD EPYC).", "PBEsol single point of a clean slab, with the search for lower states, in the DFT code (126 atoms): 71 s on 16 vCPUs (AMD EPYC).", "PBEsol states of a free atom in the DFT code (1 atoms): 16 s on 8 vCPUs (AMD EPYC).", "PBEsol points that settle a minimum, and its search for lower states, in the DFT code (127 atoms): 26 s on one H100.", "HSE06+D3(BJ) single point of a clean slab, with the search for lower states, in the DFT code (126 atoms): 57 s on one H200.", "HSE06+D3(BJ) states of a free atom in the DFT code (1 atoms): 41 s on 8 vCPUs (AMD EPYC).", "HSE06+D3(BJ) single point of a clean slab, for its band edges, in the DFT code (126 atoms): 9 s on one H200.", "HSE06+D3(BJ) single points, with the search for lower states, in the DFT code (127 atoms): 47 s on one H100."]}